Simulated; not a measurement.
{"fragment": "Si2H6", "formula": "Si2H6", "covered_by": "(Cp)*, 4 in the cell, or 2.3 a nm²", "abbreviations": {"Cp": "cyclopentadienyl, C5H5"}, "face": "Mo(110)", "about": "Part of a network of reactions for the thermal atomic layer deposition of Mo on itself. The slab was cut from the crystal at rev-vdW-DF2's lattice (a = 3.149 Å), and is 6.7 Å thick, with its lowest 50% of atoms held. In rev-vdW-DF2's tests of this slab with Cl, CO and an adatom, a finer k-mesh than the energies' moved an energy of adsorption by up to 0.03 eV (1.5%), a wider cell (where the site was the same) by 0.02 eV (0.8%), and more held layers by 0.02 eV (0.9%), where the percentages are of those energies' mean size. ", "method": "Plane-wave PAW DFT in our DFT code. rev-vdW-DF2 made the structures and vibrations, from starts that learned potentials proposed, and r²SCAN+rVV10, optB88-vdW and RPBE are single points on those structures. optB88-vdW is close kin to rev-vdW-DF2, so their agreement shows little. RPBE has no dispersion, so it binds large fragments too weakly, to the slab and to each other. A star marks what is adsorbed. Energies are electronic, with no zero-point energy unless they say so. PET-MAD ran with D3 dispersion. The slab is Mo100, with its lowest 50 atoms held, in a cell of 1.75 nm² by 27.5 Å, with a dipole correction. Its k-mesh is 2×2 shifted for structures and 3×3 for energies, which are extrapolated from a Gaussian smearing of 0.2 eV. Each energy had a search for lower electronic states. rev-vdW-DF2's also tested for a magnet, and the other methods have spin only where it found one. In a bond or a structure the slab's atoms are marked (s) and the layer's (l), and z is from the slab's highest atom under the layer alone. Atoms count as bonded within 1.22 times the sum of their covalent radii plus 0.1 Å, and hollows of different stacking aren't told apart. Wavenumbers are with the slab held still, so by the reduced mass the stretch of a bond to one of its atoms is too low, by up to about half where that atom is much the lighter. The layer is held still too, so the stretch of a heavy atom's bond to one of its light atoms can be several times too low. The layer's copies are spectators, and whatever the equation names is added to them. Every structure has that same count, which stay whole on the slab but are arranged anew, and its energy is taken against the layer alone, as its own search arranged it, which needn't be the lowest way. What is added can squeeze the spectators into the rest of a small cell, which can cost more than on a wide face at this coverage. Only a metal atom that is added, bare or in a complex, may bond to spectators, and not if one of its ligands is their like. Any other bond to one counts as another species, and so as another step. Whether such a layer would form, or last at a process's temperature, isn't tested here.", "the_layer_alone_in_rev-vdW-DF2": {"copies_by_their_bonds": {"C to 1 Mo; C to 2 Mo (×4)": 4}}, "known_errors": ["Against 9 binding energies of H, O and small molecules on Ru, Rh and Ir, derived from measurements, the mean absolute error was 0.33 eV (29% of the mean size) in rev-vdW-DF2, 0.49 (43%) in r²SCAN+rVV10, 0.33 (29%) in optB88-vdW and 0.29 (25%) in RPBE. In rev-vdW-DF2, all of them were too strong. RPBE's error is mostly that of NH₃ and two alkanes, which it binds too weakly or not at all. In rev-vdW-DF2, 7 differences between them of over 0.2 eV (0.61 on average) were 25% off, and 100% had the right sign. So rev-vdW-DF2 missed our pass mark (0.2 eV and 25%, with differences under 50% off and 85% right in sign). Trends between faces are barely tested. No measured case had a halogen, a precursor or a large ligand, or was on Mo or a compound.", "That check is of clean faces. Among spectators only two values were checked, water's binding among O on Ru and CO's barrier to burning among O on Rh (with 0.44 of a layer, against the measured 0.5), and the mean absolute error was 0.18 eV (20% of the mean size) in rev-vdW-DF2, 0.33 (37%) in r²SCAN+rVV10, 0.18 (21%) in optB88-vdW and 0.27 (30%) in RPBE. These are too few for a pass.", "A lower arrangement may exist. A fragment that is no step's reactant has seldom had such a start.", "Of 161 random states and tops on covered faces, a search twice as long from another seed found one lower by over 0.1 eV for 29 (18%), by 1.12 eV at most, and only a higher one for 25. It found one for 1 of the 2 that had none.", "In 14 random cases with no spin in the narrower cells, VASP's r²SCAN+rVV10 gave the saddles' heights over their two ends within 0.008 eV of this program's on average (1.0% of their mean size), and 0.04 eV at worst."], "search": "The learned potential PET-MAD relaxed 56 starts, and then 64 changes to the lowest. The starts brought the free molecule down onto the layer or into a hole in it, so a lower form may lie behind a barrier. Some were set aside, as it broke up (38 starts). Another learned potential relaxed the lowest again. DFT relaxed 5 of the proposed structures.", "reaction": "Si2H6(g) → Si2H6*", "its_energy_eV": {"covered": {"rev-vdW-DF2": -0.4, "r²SCAN+rVV10": -0.43, "optB88-vdW": -0.51, "RPBE": 0.34, "range": "0.85 eV, 202% of their mean size (0.11 eV without RPBE)", "signs": "differ, but only by RPBE's"}}, "in_rev-vdW-DF2": {"bonded": "no bond to the slab", "bonds_to_the_slab_Å": "none, and the nearest contact is 2.52 Å", "own_bonds_Å": {"Si1–H2": 1.49, "Si1–H3": 1.49, "Si1–H4": 1.49, "Si1–Si5": 2.35, "Si5–H6": 1.5, "Si5–H7": 1.5, "Si5–H8": 1.52}, "bader_charge_e": -0.03, "bader_charges_e": {"Si1": 1.97, "H2": -0.64, "H3": -0.64, "H4": -0.64, "Si5": 1.86, "H6": -0.64, "H7": -0.64, "H8": -0.65}, "work_function_eV": {"the_layer_alone": 3.47, "with_it": 3.45}, "wavenumbers_cm-1": "26 46 59 84 97 156 259 379 384 415 605 617 787 868 881 900 915 919 1889 2133 2141 2146 2156 2164", "to_the_nearest_spectators_Å": ["Si5–H(l) 2.70", "Si5–H(l) 2.71", "Si5–H(l) 2.85"], "structure_Å": "Si1 0.00 0.00 5.20; H2 -0.68 1.29 4.89; H3 1.47 0.16 5.01; H4 -0.27 -0.35 6.63; Si5 -0.85 -1.71 3.84; H6 -2.33 -1.82 4.04; H7 -0.23 -3.02 4.20; H8 -0.60 -1.46 2.35; H(l) -2.19 -3.79 2.75; H(l) -2.43 -0.03 2.42; H(l) 1.39 -2.76 2.43"}, "notes": ["On the clean face it relaxed to SiH3SiH2* + H*.", "Some of the clean face's values are from a cell of another width."], "doubts": ["Some of these results are doubtful; see the notes after them."], "notes_on_the_results": {"doubts": ["In rev-vdW-DF2 2 of 5 starts of Si2H6* didn't stay as they were. The lowest of those became SiH3SiH* + 2 H*, 2.88 eV below the given state, which may be short-lived.", "On PET-MAD 38 of 56 starts of Si2H6* broke up, so it may split where it reaches the slab, as most of those starts put it in a ready hole in the layer. Its state is only the lowest that stayed whole."]}, "run_times": ["a search for a fragment's layers with the learned potential PET-MAD (190 atoms): 2,971 s on 16 vCPUs (AMD EPYC).", "anneals by molecular dynamics, and relaxations with a learned potential, and not DFT (140 atoms): 164 s on one shared H100.", "relaxations with a learned potential, and not DFT, 2 runs (140 to 148 atoms): 1 s each on one shared H100.", "rev-vdW-DF2 relaxation of a slab in our DFT code, 9 runs (140 to 148 atoms): 162 to 1,629 s each on 16 vCPUs (AMD EPYC, Intel Xeon).", "rev-vdW-DF2 single point on a slab in our DFT code, with a search for lower electronic states, 2 runs (140 atoms): 110 to 511 s each on 16 vCPUs (AMD EPYC).", "a search for a fragment's poses with the learned potential PET-MAD (108 atoms): 342 s on 16 vCPUs (Intel Xeon).", "a search for a fragment's poses among spectators with the learned potential PET-MAD (148 atoms): 857 s on 16 vCPUs (Intel Xeon).", "a run of our DFT code that needed more memory, 2 runs (140 to 148 atoms): 312 to 988 s each on 16 vCPUs (Intel Xeon).", "rev-vdW-DF2 single point on a slab in our DFT code, with a search for lower electronic states, 2 runs (140 to 148 atoms): 277 to 293 s each on 32 vCPUs (AMD EPYC).", "r²SCAN+rVV10 single point on a slab in our DFT code, with a search for lower electronic states, 2 runs (140 to 148 atoms): 312 to 1,165 s each on 16 vCPUs (AMD EPYC, Intel Xeon).", "optB88-vdW single point on a slab in our DFT code, with a search for lower electronic states, 2 runs (140 to 148 atoms): 143 to 213 s each on 16 vCPUs (AMD EPYC, Intel Xeon).", "RPBE single point on a slab in our DFT code, with a search for lower electronic states, 2 runs (140 to 148 atoms): 108 s each on 16 vCPUs (AMD EPYC).", "rev-vdW-DF2 force constants of an adsorbate by finite differences in our DFT code, 2 runs (148 atoms): 988 to 1,199 s each on 16 vCPUs (AMD EPYC)."]}